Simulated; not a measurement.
{"formula": "BaF3", "space_group": "R-3m", "property": "magnetic ordering temperature, exchange couplings and magnons", "method": {"name": "r²SCAN fit to collinear orders' energies, with a classical Monte Carlo", "program": "The DFT code and UppASD 6.0.2", "known_error": "Our tests had too few crystals with such spins to give its error."}, "notes": ["These values belong to the calculated collinear order, which may well not be the real one, and another order would have others.", "The couplings are from the energies of collinear orders, with the relaxed crystal held. 29 runs were made, in cells of up to 32 atoms. The k-meshes have 20 to 75 points.", "The Curie–Weiss temperature is much rougher than an ordering temperature, and can have the wrong sign where couplings compete.", "With the same couplings, quantum spins S would have mean-field and Curie–Weiss temperatures (S + 1)/S times as large as these classical ones.", "An element's sites are numbered as they come in the structure.", "The remaining notes are on the crystal's structure and ground state.", "Where the moments lie on non-metals, the gap in r²SCAN can be far narrower than a hybrid functional's.", "r²SCAN can choose the wrong magnetic order, or give one to a crystal that really has none."], "caution": "Some of these results are doubtful; see the notes after them.", "values": {"neel_temperature_K": null}, "structure": {"cell": {"a": 4.618, "c": 9.786}, "sites": [["Ba", "3a", 0, 0, 0], ["F", "3b", 0, 0, 0.5], ["F", "6c", 0, 0, 0.2732]], "relaxed_in": "r²SCAN", "starting_structure": "a calculated one from the Materials Project"}, "ground_state": {"method": "r²SCAN", "program": "dft", "energy_above_hull_meV_per_atom": 13, "magnetic_order": "antiferromagnetic", "kind_of_order_is_decided_in_this_method": false}, "notes_on_the_results": {"notes": ["The fit is too poor for any of the figures below to be given as a value. Such a misfit comes from couplings of more than two spins, from orbitals that are filled differently in different orders, or from longer couplings than could be fitted.", "No d or f shell in it has a moment of over 0.25 μB, so the model takes the atoms with the largest moments for its spins. Such moments needn't act as rigid spins, so its temperatures may be far off.", "They are fitted to E = −Σ J e·e over pairs of unit vectors, so a positive J favours parallel spins. There are 7 couplings, out to 7.0 Å, which take in those of longer bonds. Of the couplings, 6 are too small to tell from none, and taken as none. The fit has no separate term for one bond within that reach, at 7.05 Å, so its coupling is either missing or taken in by others. The fit misses the energies by 0.24 meV per spin, where those energies span 0.90 meV per spin. The spins are F1 1.0 μB, by the orders' net moments.", "The chief couplings in meV, each with the first atom's number of such neighbours and how their spins lie: F1–F1 +0.16 (2 at 4.21 Å, opposed).", "All of one atom's couplings add up to: F1 −0.31 meV. In such a sum each counts as positive where it favours this order. In the model, parallel spins lie 0.31 meV per spin below this order, with the structure held.", "Cooled in UppASD, the model ends in a spiral or canted state, 0.31 meV per spin below this order. In that state the F1–F1 pairs at 4.21 Å that are opposed in this order have a mean cosine of +1.00. The gain is under twice what the fit misses its own energies by, so it doesn't show which state is really lower.", "In a classical Monte Carlo (UppASD) the cooled state orders at 0.03 K, against 1.2 K in mean field. That state isn't the collinear order that was calculated. Its couplings of over a twentieth of the strongest join the spins only into chains. The Monte Carlo's figure then rests on what little holds the order together, and on the shape of the sample that was simulated, so it isn't given as a value. Whether and where the real crystal orders would also depend on quantum fluctuations and on the anisotropy, which is left out. The Curie–Weiss temperature is +1.2 K for these classical spins.", "The remaining notes are on the crystal's structure and ground state.", "The crystal's relaxation began in space group I4/mmm with 4 atoms in the primitive cell, and didn't keep that symmetry.", "The magnetic order is undecided, since the lowest states are too close to rank with confidence.", "The gap depends on the order: in r²SCAN and on the same k-points, another state, with a net moment of 1.0 μB per formula unit, has a gap that is 0.25 eV narrower."]}, "run_times": {"this_property": ["r²SCAN single point, 9 runs (spin-polarised): from 11 s (8 atoms, 75 k-points) to 20 s (16 atoms, 40 k-points) on 4 vCPUs (Intel Xeon), summing to 2.5 min.", "r²SCAN single point, 20 runs (spin-polarised): from 5 s (32 atoms, 20 k-points) to 26 s (32 atoms, 3×3×3 k-mesh) on 16 vCPUs, summing to 3.7 min.", "UppASD, classical Heisenberg Monte Carlo temperature scan with the model's ground state (2 spins and 2 couplings per cell, supercells of some thousands of spins): 39 s on 16 vCPUs (AMD EPYC).", "Together these used 79 vCPU-minutes."]}}